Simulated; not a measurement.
{"property": "adsorption energy", "adsorbate": "HF", "adsorbate_name": "hydrogen fluoride", "adsorbate_formula": "HF", "surface": "a free monolayer of MoSe₂", "series": ["Adsorption of the hydrides of C, N, O and F on a free monolayer of MoSe₂, changing the element", "Adsorption of the hydrogen halides on a free monolayer of MoSe₂, changing the halogen", "Adsorption of HF on layered materials, changing the material"], "definition": "The energy of the slab with one adsorbate, less those of the relaxed clean slab and the free adsorbate, so that a negative one means binding. It has no zero-point, thermal or spin–orbit term.", "method": "Plane-wave PAW DFT in our DFT code, with a dipole correction and Gaussian smearing of 0.01 eV, extrapolated to none. r²SCAN+rVV10 relaxed the slabs at a cutoff of 570 eV with a shifted 2×2 mesh. rev-vdW-DF2, RPBE-D3, HSE06-D3 and ωB97M-V are self-consistent single points on those structures, at 510 eV (570 for ωB97M-V). D3 is the dftd3 library's, with zero damping for RPBE and Becke–Johnson damping for HSE06. VASP 6.6.1 repeated the main single points at 600 eV, from two starts of the spins and with a free moment. The free adsorbate is in a box, at Γ. Our DFT code's cutoffs are the middle of a smooth edge, and its single points have its search for lower electronic states. The slab's runs have no spin, and that with the adsorbate was tested for a magnetic state.", "slab": "The sheet has the bulk crystal's lattice, and one atom is held so that it can't drift. Its cell has 32 Se and 16 Mo, and one adsorbate on one side, which is 0.66 per nm².", "search": "The learned potential PET-MAD with D3 proposed poses from 80 starts and 24 further moves. DFT took a few steps in 10 trials, and went on to relax 4. The search was for the whole molecule, and didn't look for its reactions, whose products may lie much lower. Starts were put in contact, so a barrier may lie between the gas and a structure here.", "known_errors": "Against 9 measured energies of hydrocarbons, N₂ and CO on graphite or graphene, r²SCAN+rVV10 passed our check. It missed them by 0.01 eV on average (3% of their mean), and changes between like cases by 0.02 eV (7%). The other methods' errors in the energies were 6% in rev-vdW-DF2 and 6% in RPBE-D3. None of those adsorbates had F, so this case counts as unchecked. In 76 adsorptions of molecules on silicon and, less often, its oxide and nitride, mostly weak ones, the mean differences from our values corrected to CCSD(T) were 8% (0.05 eV) for r²SCAN+rVV10, 10% for rev-vdW-DF2, 12% for ωB97M-V, 15% for RPBE-D3 and 17% for HSE06-D3. In 70 random cases, two searches that were at least as thorough as this one differed by over 0.05 eV in five (by up to 1.2 eV, or about 50%), and in a sixth only one of them found a minimum with the molecule whole. So a lower structure is missed in a few per cent or more. In 25 cases, 1.3 to 2 times the area moved the energy by 0.02 eV on average (1%), and 0.19 at most. In 27 cases on nine crystalline faces, a slab half as thick again moved it by 0.01 eV on average (1%) and 0.08 at most, but on rutile TiO₂(110) the thickness moved it by up to 0.3 eV (12%).", "adsorption_energy_eV": {"r²SCAN+rVV10": -0.16, "rev-vdW-DF2": -0.14, "RPBE-D3": -0.15, "HSE06-D3": -0.16, "ωB97M-V": -0.13, "r²SCAN+rVV10 in VASP": -0.16}, "agreement": "The 5 functionals agree on the sign. They span 0.03 eV, or 19% of r²SCAN+rVV10's value.", "in_r²SCAN+rVV10": {"geometry": {"about": "A bond here is a distance within 0.4 Å of the sum of two covalent radii, or 0.3 Å with H.", "binding": "No atom of it is within bonding distance of the surface. It donates 1 hydrogen bond.", "hydrogen_bonds_ang": [{"adsorbate F–H···Se": 2.42}], "height_of_its_lowest_F_over_the_outermost_Se_ang": 2.91, "its_most_changed_bonds_free_and_adsorbed_ang": {"F–H": [[0.921, 0.929]]}, "largest_move_in_the_slab_but_for_H_ang": {"Se": 0.02}, "shortest_distance_to_its_periodic_images_ang": 12.69}, "parts_of_the_energy_eV": {"straining_the_slab": 0.0, "straining_the_adsorbate": 0.01, "joining_the_two_in_those_shapes": -0.17}, "rVV10's_term_within_the_whole_eV": -0.06, "bader_charges_e": {"net_on_the_adsorbate's_atoms": -0.04, "at_its_closest_bonds_before_and_after": {"adsorbate H": [0.72, 0.7], "surface Se (which had bonds to 3 Mo)": [-0.54, -0.59]}}, "dipole_of_the_free_adsorbate_debye": 1.79, "shift_of_the_vacuum_level_on_adsorption_eV": 0.35, "vibrations": {"about": "Harmonic and unscaled. The slab is fixed. Modes against the surface are rough, and those under 100 cm⁻¹ aren't listed.", "free_per_cm": [4092], "adsorbed_per_cm": [3868, 301, 289], "change_of_zero_point_energy_on_adsorption_eV": 0.03}, "structure": {"about": "In Å, from the slab's nearest atom, with z along the outward normal.", "cell_ang": [[13.222, 0.0, 0.0], [-6.611, 11.45, 0.0], [0.0, 0.0, 20.0]], "adsorbate": ["F -1.35 0.75 2.93", "H -0.80 0.44 2.25"], "nearest_atoms_of_the_slab": ["Se 0.00 0.00 0.00", "Se -3.31 0.00 0.01", "Se -1.66 2.87 0.01", "Mo -1.66 0.96 -1.64", "Se -1.66 -2.86 0.01", "Se 1.65 2.87 0.01", "Mo 0.00 -1.92 -1.64", "Mo 1.66 0.96 -1.64", "Se 1.65 -2.86 0.01", "Se 3.31 0.00 0.01"]}}, "orbital_levels_from_the_vacuum_eV": {"about": "A thin slab's edges differ from a thick crystal's, and may be those of either face. An empty level within 1.2 eV of the vacuum is left out.", "r²SCAN+rVV10": {"clean_slab_over_the_whole_zone": {"highest_filled": -5.58, "lowest_empty": -4.02}, "free_adsorbate": {"highest_filled": -10.07}, "with_the_adsorbate_on_the_mesh": {"highest_filled": -5.97, "lowest_empty": -4.32, "shares_of_those_on_the_adsorbate": [0.0, 0.0]}}, "HSE06": {"clean_slab_over_the_whole_zone": {"highest_filled": -5.73, "lowest_empty": -3.82}, "free_adsorbate": {"highest_filled": -11.42}, "with_the_adsorbate_on_the_mesh": {"highest_filled": -6.13, "lowest_empty": -4.12, "shares_of_those_on_the_adsorbate": [0.0, 0.0]}}}, "runs_below": "They are those on the slab with its adsorbate, and any that ran out of memory. The references' had like inputs, and are left out with their warnings. The first steps were stopped after six on purpose, which our DFT code can call a failure.", "run_times": ["search for poses with the learned potential PET-MAD-S 1.6.0 and D3 (50 atoms): 492 s on 16 vCPUs (AMD EPYC).", "r²SCAN+rVV10 first steps from several poses in our DFT code, 3 runs (50 atoms): 374 to 967 s each on 8 vCPUs (AMD EPYC).", "r²SCAN+rVV10 relaxation in our DFT code, 2 runs (50 atoms): 403 to 596 s each on 8 vCPUs (AMD EPYC).", "r²SCAN+rVV10 forces at displaced structures, for vibrations, in our DFT code (50 atoms): 730 s on 8 vCPUs (AMD EPYC).", "r²SCAN+rVV10 single point in our DFT code, 2 runs (50 atoms): 927 to 974 s each on 8 vCPUs (AMD EPYC).", "rev-vdW-DF2 and RPBE single points in our DFT code (50 atoms): 78 s on 8 vCPUs (AMD EPYC).", "HSE06 single point in our DFT code (50 atoms): 24 s on one H200.", "ωB97M-V single point in our DFT code (50 atoms): 48 s on one H200."]}